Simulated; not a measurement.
{"formula": "SrIrPtAl2", "space_group": "P4/nmm", "property": "electric field gradients and quadrupole couplings", "method": {"name": "r²SCAN", "program": "dft", "known_error": "These runs use's own PAW data, which differ from the ground state's."}, "notes": ["The gradients are for atoms at rest. Vzz is the tensor's principal value of largest size. A coupling is the size of eQVzz/h, for the isotope's tabulated quadrupole moment Q (Stone, IAEA, INDC(NDS)-0833, 2021). A site's number counts its element's sites in the structure's order.", "Spin–orbit coupling is left out, which can move the gradients at and beside Ir and Pt. In our tests it moved some heavy elements' by next to nothing, and Bi's in Bi₂Se₃ by over half.", "At Sr, Pt, Al1 and Al2, a coarser mesh of k-points may change the gradient by up to a quarter, or by 0.04 × 10²¹ V/m² where it is small.", "We haven't compared a gradient at Pt with measurement, so the known error doesn't cover it."], "values": {"sites": {"Sr": {"Vzz_1e21_V_per_m2": -0.33, "asymmetry": 0.0, "isotope": "87Sr", "quadrupole_coupling_size_MHz": 2.41, "highest_NQR_line_MHz": 0.401}, "Ir": {"Vzz_1e21_V_per_m2": 30.3, "asymmetry": 0.0, "Vzz_axis": "along c", "isotope": "191Ir", "quadrupole_coupling_size_MHz": 597, "highest_NQR_line_MHz": 299}, "Pt": {"Vzz_1e21_V_per_m2": -9.28, "asymmetry": 0.0}, "Al1": {"Vzz_1e21_V_per_m2": 0.32, "asymmetry": 0.0, "isotope": "27Al", "quadrupole_coupling_size_MHz": 1.13, "highest_NQR_line_MHz": 0.339}, "Al2": {"Vzz_1e21_V_per_m2": 0.17, "asymmetry": 0.0, "isotope": "27Al", "quadrupole_coupling_size_MHz": 0.599, "highest_NQR_line_MHz": 0.18}}}, "structure": {"origin_choice": 2, "cell": {"a": 4.346, "c": 10.239}, "sites": [["Sr", "2c", 0.25, 0.25, 0.2368], ["Ir", "2a", 0.75, 0.25, 0], ["Pt", "2c", 0.25, 0.25, 0.6283], ["Al", "2b", 0.75, 0.25, 0.5], ["Al", "2c", 0.25, 0.25, 0.8847]], "relaxed_in": "r²SCAN", "starting_structure": "a calculated one from the Open Quantum Materials Database"}, "ground_state": {"method": "r²SCAN", "program": "dft", "energy_above_hull_meV_per_atom": 31, "magnetic_order": "none"}, "notes_on_the_results": {"notes": ["By Löwdin's projections in the DFT code, Ir's d orbitals hold 8.23 electrons, and dxy + dx²−y² − (dxz + dyz)/2 − dz² is −0.21, with z along the axis of Vzz. These counts move charge from anions to cations, so they compare only between sites with like neighbours, and to about 0.03 electron. A positive imbalance makes Vzz more positive, but uneven p orbitals, which aren't counted, often outweigh it.", "The gradient at Pt is what is left of large parts that cancel.", "The gradient at Ir is less sure than the known error says."]}, "run_times": {"this_property": ["r²SCAN single point with electric field gradients (10 atoms, 2,048 k-points): 70 s on 4 vCPUs (Intel Xeon).", "r²SCAN single point with electric field gradients on a coarser k-mesh as a check (10 atoms, 968 k-points): 38 s on 4 vCPUs (Intel Xeon).", "r²SCAN single point (10 atoms, 486 k-points): 18 s on 4 vCPUs (AMD EPYC).", "Together these used 8.4 vCPU-minutes."]}}